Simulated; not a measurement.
{"material": "amorphous SiO₂", "defect": "C in place of Si", "method": "These results are calculated by density functional theory, in the hybrid HSE06 unless a key names another functional. The film is modelled by 6 periodic cells, with no surface, which were chosen from 12 for a low energy, a wide gap and few dangling bonds. First the learned potential PET-MAD-S 1.6 quenched them from the melt at about 80 K/ps, with springs to keep hot anions from pairing. r²SCAN then aged each by keeping whichever of over 100 local disturbances lowered it, and r²SCAN+rVV10 relaxed it to zero stress. Plain r²SCAN then relaxed its atoms once more. Each site is a random Si atom of a cell. The film only relaxes about the defect, and isn't melted or annealed with it, so an impurity that was there during growth may be bonded otherwise. Our plane-wave PAW DFT code relaxed each charge at fixed volume and spin, first in r²SCAN (500 eV) from distorted starts and from the neighbouring charges' structures, and then in HSE06 (450 eV) from the best of those, at the k-point (¼, ¼, ¼), with Γ too for the band edges. Spin–orbit coupling and zero-point motion are left out. Charged cells have Kumagai and Oba's correction, and vertical levels that of Gake et al., both in our own code, with the film's dielectric constants from perturbation theory in r²SCAN, at Γ in one to three of its cells.", "known_error": "In our tests, mostly on vacancies, H and main-group guests in oxides and nitrides, a site's thermodynamic level in HSE06 moved by 0.05 eV in VASP at the same structures (root mean square), by 0.2 in a cell four times as large, and by 0.2 with 60% more starts, which moved a mean of six sites by 0.1. Most hardly moved, and a few by 1 eV or more. Those starts moved HSE06's vertical levels by 0.4 eV, and formation energies in both HSE06 and r²SCAN by 0.2, apart from two sites in Si₃N₄. Where we compared them, HSE06's gaps of such cells lay from about 1.5 eV under measured ones (SiO₂ and AlN) to about 1 over (Nb₂O₅), so whether a level near an edge is in a real film's gap isn't settled.", "check_against_measurements": "In HSE06, eleven vertical levels in amorphous oxides were 0.9 eV from measured absorption, photoemission and detrapping energies (root mean square), which misses our bar of 0.6, though an absorption also has the attraction that these leave out. The error in a change was 1.2 eV, against 2.1 for predicting none. HSE06's thermodynamic levels in two silicate glasses failed against redox potentials in melts: under 80% of pairs were in order, and changes were worse than predicting none. A melt compensates each charge and these cells don't, and the errors follow the defect's charge, by about 1 eV for each unit.", "warnings": ["Some of these results are doubtful; see the notes after them."], "definitions": "A level is the Fermi level at which two relaxed charges are equal in energy, whatever barrier lies between them. A vertical level keeps the atoms of its first charge, and has no attraction between electron and hole. Each method's edges are its own highest filled and lowest empty levels of the same cell with nothing added. They can be tail states, and they and the film's own traps can lie on the miscoordinated atoms that a fast quench leaves. U is the level at which a charge gains an electron less that at which it loses one. It is given only at sites where every carrier is on or beside the defect, and the spin on the C changes in both steps with no bond between anions made or broken, so its mean needn't be the difference of the mean levels. A carrier counts as spread if under about half of it lies in a sphere of 15 atoms' volume. So small a cell can't hold a shallow, hydrogen-like state. A state with no unpaired electron is spin-restricted. Each method has its own state of each charge, which is the lowest that it found, except that one with a spread carrier has to be 0.7 eV lower to count, and one with a carrier trapped elsewhere 0.5 eV. Charges that weren't tried can be lower, as the film itself can trap further carriers. A bond is any contact within 0.45 Å of the covalent radii's sum that no third atom bridges at over 80°. Formation energies have the Fermi level at the method's own valence edge, and exchange atoms with graphite and Si. They leave out what the glass itself gained, where undoing the defect shows a gain. If the C held all the change, its formal valence would be the charge plus 4.", "charges_tried": ["+1", "0", "−1", "−2"], "sites": 6, "levels": [{"charges": "+1/0", "above_valence_edge_in_hse06_ev": {"mean": 0.85, "standard_deviation": 0.16, "sites": 6}, "below_conduction_edge_in_hse06_ev": {"mean": 6.64, "standard_deviation": 0.17, "sites": 6}, "above_valence_edge_by_site_in_hse06_ev": [0.63, 1.02, 0.82, 0.82, 0.78, 1.04], "above_valence_edge_in_r2scan_ev": {"mean": 0.07, "standard_deviation": 0.14, "sites": 6}, "notes_on_hse06": ["At all 6 sites the spin changes on the atoms beside the C, and hardly on the C itself."]}, {"charges": "0/−1", "above_valence_edge_in_hse06_ev": {"mean": 7.24, "standard_deviation": 0.54, "sites": 6}, "below_conduction_edge_in_hse06_ev": {"mean": 0.25, "standard_deviation": 0.54, "sites": 6}, "above_valence_edge_by_site_in_hse06_ev": [7.5, 7.51, 7.62, 6.56, 7.73, 6.54], "above_valence_edge_in_r2scan_ev": {"mean": 6.17, "standard_deviation": 0.51, "sites": 6}, "notes_on_hse06": ["At 3 of the 6 sites it lies above the conduction edge, so charge −1 is at best metastable."]}, {"charges": "−1/−2", "above_valence_edge_in_hse06_ev": {"mean": 6.48, "standard_deviation": 0.67, "sites": 6}, "below_conduction_edge_in_hse06_ev": {"mean": 1.01, "standard_deviation": 0.68, "sites": 6}, "above_valence_edge_by_site_in_hse06_ev": [6.34, 5.26, 6.94, 6.76, 6.43, 7.14], "above_valence_edge_in_r2scan_ev": {"mean": 5.51, "standard_deviation": 0.66, "sites": 6}}, {"charges": "0/−2", "above_valence_edge_in_hse06_ev": {"mean": 6.86, "standard_deviation": 0.31, "sites": 6}, "below_conduction_edge_in_hse06_ev": {"mean": 0.63, "standard_deviation": 0.33, "sites": 6}, "above_valence_edge_by_site_in_hse06_ev": [6.92, 6.39, 7.28, 6.66, 7.08, 6.84], "above_valence_edge_in_r2scan_ev": {"mean": 5.84, "standard_deviation": 0.3, "sites": 6}}], "vertical_levels": [{"from_charge": "+1", "to_charge": "0", "above_valence_edge_in_hse06_ev": {"mean": 3.82, "standard_deviation": 0.15, "sites": 6}, "below_conduction_edge_in_hse06_ev": {"mean": 3.67, "standard_deviation": 0.17, "sites": 6}, "above_valence_edge_by_site_in_hse06_ev": [3.68, 4.0, 3.61, 3.94, 3.87, 3.83]}, {"from_charge": "−1", "to_charge": "0", "above_valence_edge_in_hse06_ev": {"mean": 3.35, "standard_deviation": 0.53, "sites": 6}, "below_conduction_edge_in_hse06_ev": {"mean": 4.14, "standard_deviation": 0.53, "sites": 6}, "above_valence_edge_by_site_in_hse06_ev": [3.35, 3.42, 4.25, 2.79, 3.45, 2.86]}, {"from_charge": "−1", "to_charge": "−2", "above_valence_edge_in_hse06_ev": {"mean": 9.06, "standard_deviation": 0.12, "sites": 5}, "below_conduction_edge_in_hse06_ev": {"mean": -1.56, "standard_deviation": 0.11, "sites": 5}, "above_valence_edge_by_site_in_hse06_ev": [9.17, 9.13, null, 8.91, 9.13, 8.94], "notes_on_hse06": ["At 5 of the 6 sites it lies within the conduction band.", "At 1 of the 6 sites there is no value, as a carrier lay away from the defect, the orbital nearest the gap wasn't the defect's, the changed state wasn't found on it, or a calculation failed. The mean leaves such sites out."]}, {"from_charge": "−2", "to_charge": "−1", "above_valence_edge_in_hse06_ev": {"mean": 3.68, "standard_deviation": 1.02, "sites": 4}, "below_conduction_edge_in_hse06_ev": {"mean": 3.82, "standard_deviation": 1.04, "sites": 4}, "above_valence_edge_by_site_in_hse06_ev": [2.97, null, 3.67, 2.96, null, 5.13], "notes_on_hse06": ["At 2 of the 6 sites there is no value, as a carrier lay away from the defect, the orbital nearest the gap wasn't the defect's, the changed state wasn't found on it, or a calculation failed. The mean leaves such sites out."]}], "u_by_charge_in_hse06_ev": {"−1": {"mean": -0.76, "standard_deviation": 1.04, "sites": 6}}, "states_in_hse06": [{"charge": "+1", "sites_by_where_its_carriers_lie": {"on or beside the defect": 6}, "sites_where_it_is_the_lowest_of_the_charges_tried_somewhere_in_the_gap": 6, "sites_by_unpaired_electrons": {"1": 6}, "sites_by_element_with_most_spin": {"O": 6}, "spin_on_the_added_C_where_the_state_has_unpaired_electrons": {"mean": 0.0, "standard_deviation": 0.0, "sites": 6}, "bonds_of_the_added_C": {"O": {"mean_number": 3.0, "mean_length_angstrom": 1.27}}, "formation_energy_in_r2scan_ev": {"mean": 6.77, "standard_deviation": 0.3, "sites": 6}}, {"charge": "0", "sites_where_it_is_the_lowest_of_the_charges_tried_somewhere_in_the_gap": 6, "sites_by_unpaired_electrons": {"0": 6}, "bonds_of_the_added_C": {"O": {"mean_number": 3.8, "mean_length_angstrom": 1.37}}, "formation_energy_in_r2scan_ev": {"mean": 6.84, "standard_deviation": 0.34, "sites": 6}}, {"charge": "−1", "sites_by_where_its_carriers_lie": {"on or beside the defect": 6}, "sites_where_it_is_the_lowest_of_the_charges_tried_somewhere_in_the_gap": 2, "sites_by_unpaired_electrons": {"1": 6}, "sites_by_element_with_most_spin": {"C": 6}, "spin_on_the_added_C_where_the_state_has_unpaired_electrons": {"mean": 0.67, "standard_deviation": 0.02, "sites": 6}, "bonds_of_the_added_C": {"O": {"mean_number": 3.0, "mean_length_angstrom": 1.36}}, "formation_energy_in_r2scan_ev": {"mean": 13.01, "standard_deviation": 0.37, "sites": 6}}, {"charge": "−2", "sites_by_where_its_carriers_lie": {"on or beside the defect": 6}, "sites_where_it_is_the_lowest_of_the_charges_tried_somewhere_in_the_gap": 6, "sites_by_unpaired_electrons": {"0": 6}, "bonds_of_the_added_C": {"O": {"mean_number": 2.2, "mean_length_angstrom": 1.32}, "Si": {"mean_number": 0.8, "mean_length_angstrom": 1.94}}, "formation_energy_in_r2scan_ev": {"mean": 18.52, "standard_deviation": 0.5, "sites": 6}}], "film": {"cells": 6, "atoms_in_a_cell": {"O": 72, "Si": 36}, "atoms_of_all_its_cells_by_number_of_bonds_in_r2scan": {"O": {"2": 432}, "Si": {"4": 216}}, "density_in_r2scan_rvv10_g_per_cm3": 2.26, "static_dielectric_constant_in_r2scan": 3.8, "electronic_dielectric_constant_in_r2scan": 2.14, "gap_in_hse06_ev": 7.49, "gap_in_r2scan_ev": 6.37, "cells_found_to_trap_one_hole_stably_with_nothing_added_in_hse06": "2 of 6", "cells_found_to_trap_one_electron_stably_with_nothing_added_in_hse06": "1 of 6"}, "notes_on_the_results": {"warnings": ["HSE06 often shares a hole between two O in silica, as at five of our six sites of Al there, where spin resonance finds it on one."]}, "run_times": ["a batch of r²SCAN relaxations in our DFT code, 116 runs (108 atoms): 15 to 895 s each on 16 vCPUs (AMD EPYC, Intel Xeon).", "a batch of r²SCAN single points in our DFT code, 6 runs (108 atoms): 9 to 12 s each on 16 vCPUs (AMD EPYC).", "a batch of HSE06 relaxations in our DFT code, 36 runs (108 atoms): 38 to 1,778 s each on 16 vCPUs (AMD EPYC).", "a batch of HSE06 single points in our DFT code, 12 runs (108 atoms): 28 to 2,325 s each on 16 vCPUs (AMD EPYC)."]}